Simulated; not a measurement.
{"material": "Ti₅Si₃ on O-terminated diamond(001)", "family": "contacts to diamond", "design": {"semiconductor": "diamond", "face": "(001)", "contact": "Ti5Si3", "termination": "O"}, "name": "Ti₅Si₃ on O-terminated diamond(001)", "semiconductor": "diamond", "semiconductor_face": "(001)", "contact": "Ti5Si3", "contact_structure": "Mn₅Si₃ type", "contact_space_group": "P6_3/mcm", "spin": "none, so any magnetic order is left out", "terminating_element": "O", "segregated_element": null, "method": "Periodic cells of alternating semiconductor and contact, each with two interfaces and its own orientation of the contact, which takes the strain. The learned potential PET-MAD chose each cell's endings and arrangement. Our DFT code then relaxed all but the semiconductor's middle in r²SCAN (PAW, 480 eV). A barrier joins r²SCAN's Fermi level to the bulk's HSE06 band edges through the electrostatic potential in that middle, with spin–orbit coupling in the valence edge. It and the interface energy are means of the cell's two interfaces. The interface energy is against the bulk semiconductor and the strained contact, whose strain energy is the learned potential's, at the chemical potentials given, which are in the middle of any range that is left free, and against the pure element for any added atoms. That with no reservoir has each cell at the potentials that favour it least, of those that the two crystals allow. A relaxation has settled once its forces are under 0.12 eV/Å and the next step promises under 0.03 eV, or once they are under 0.35 eV/Å and two steps have gained under 0.03 eV.", "check_against_measurements": {"summary": "This method failed its comparison with measurements on such contacts. Against published hole barriers of 38 contacts on bare or terminated diamond, it was 0.62 eV off (root mean square), and 0.31 eV too high on average. The difference between two contacts or terminations was 0.66 eV off, which ties with the 0.67 eV of predicting none. Compounds and interface energies are unchecked. That comparison came before terminated faces were made to keep their order, and a rerun of most of those cases was no better. The calculated gap is 5.30 eV, against a measured 5.47 (as quoted by Baumann and Nemanich, Journal of Applied Physics 83, 2072, 1998). So these values are this method's, and aren't known to be a real contact's.", "properties": {}}, "notes": ["with one cell, the barrier is that of the arrangement found, and another search could give a different one", "the interface energy includes the added atoms' binding, against their own gas or crystal, so it can be negative", "every interface is clean and at 0 K; the search lets the outer 3 to 4 Å of each crystal mix, which for a reactive metal can take up most or all of the contact, as that may be only 11 Å thick", "the search is short and can miss the lowest arrangement, and the barriers have no image lowering or band bending", "the k-mesh is shifted to leave out the zone's centre, so states at a band's very edge aren't sampled; a negative barrier means that the Fermi level lies in the band, and its size is rough", "VASP supplied the band edges' small steps from the k-mesh to the true extrema, and the spin–orbit shift", "each face has one terminating atom for each of its outer atoms, and the search favoured arrangements that keep that layer on it under the contact"], "electron_barrier_eV": 3.22, "hole_barrier_eV": 2.07, "hse06_band_gap_eV": 5.3, "interface_energy_J_per_m2": -4.75, "interface_energy_with_no_reservoir_J_per_m2": -4.2, "values_are": "means over the cells", "cells_without_a_result": 0, "barrier_standard_error_eV": 0.52, "barrier_standard_error_is": "from the 0.52 eV by which such a contact's cells usually scatter", "chemical_potentials_against_the_elements_eV": {"C": 0.0, "Ti": -0.65, "Si": -1.08}, "cells": [{"contact_face": "(10-10)", "contact_strains_percent": [1.5, -1.5], "area_angstrom2": 38.0, "formula": "C132O12Si12Ti24", "electron_barrier_eV": 3.22, "hole_barrier_eV": 2.07, "interface_energy_J_per_m2": -4.75, "rough_electron_barriers_at_the_semiconductors_upper_and_lower_faces_from_the_field_in_its_middle_eV": [3.4, 3.04], "k_mesh": [6, 4, 1], "largest_force_eV_per_angstrom": 0.308, "relaxation_settled": true, "thickest_mixed_layer_angstrom": 0.0, "contact_atoms": 36, "contact_atoms_over_3.6_angstrom_from_the_semiconductors": 28, "structure_from_the_learned_potential": {"lattice_angstrom": [[5.035, 0.0, 0.0], [0.0, 7.553, 0.0], [-1.645, -1.175, 36.693]], "species": ["Ti", "Ti", "Si", "Si", "Ti", "Ti", "Ti", "Ti", "O", "O", "O", "O", "O", "O", "C", "C", "C", "C", "C", "C", "C", "C", "C", "C", "C", "C", "C", "C", "C", "C", "C", "C", "C", "C", "C", "C", "C", "C", "C", "C", "C", "C", "C", "C", "C", "C", "C", "C", "C", "C", "C", "C", "C", "C", "C", "C", "C", "C", "C", "C", "C", "C", "C", "C", "C", "C", "C", "C", "C", "C", "C", "C", "C", "C", "C", "C", "C", "C", "C", "C", "C", "C", "C", "C", "C", "C", "C", "C", "C", "C", "C", "C", "C", "C", "C", "C", "C", "C", "C", "C", "C", "C", "C", "C", "C", "C", "C", "C", "C", "C", "C", "C", "C", "C", "C", "C", "C", "C", "C", "C", "C", "C", "C", "C", "C", "C", "C", "C", "C", "C", "C", "C", "C", "C", "C", "C", "C", "C", "C", "C", "C", "C", "C", "C", "C", "C", "O", "O", "O", "O", "O", "O", "Ti", "Ti", "Ti", "Ti", "Si", "Si", "Si", "Si", "Ti", "Ti", "Ti", "Ti", "Si", "Si", "Ti", "Ti", "Ti", "Ti", "Ti", "Ti", "Si", "Si", "Si", "Si", "Ti", "Ti", "Ti", "Ti"], "cartesian_positions_angstrom": [[4.23, 0.522, -13.306], [1.628, 4.334, -13.304], [4.088, 3.317, -13.239], [1.706, 1.578, -13.181], [4.556, 5.43, -11.574], [2.294, 7.29, -11.239], [0.242, 2.497, -11.204], [2.715, 2.626, -11.049], [0.965, 6.267, -10.272], [3.93, 1.228, -10.262], [4.019, 3.828, -10.203], [1.374, 3.747, -10.099], [1.436, 1.257, -10.094], [3.551, 6.265, -10.07], [0.755, 6.288, -8.894], [4.258, 1.242, -8.871], [4.284, 3.8, -8.83], [4.158, 6.294, -8.816], [0.866, 1.256, -8.805], [0.872, 3.774, -8.799], [3.882, 2.515, -8.06], [1.176, 7.54, -8.043], [3.852, 7.557, -8.026], [1.186, 5.045, -8.028], [3.866, 5.035, -8.008], [1.199, 2.515, -7.99], [2.542, 2.515, -7.211], [2.516, -0.003, -7.216], [2.529, 5.038, -7.204], [5.038, -0.002, -7.045], [5.04, 2.516, -7.038], [0.009, 5.046, -7.034], [2.526, 3.776, -6.281], [2.527, 6.296, -6.285], [2.52, 1.255, -6.283], [5.042, 3.779, -6.184], [5.037, 1.255, -6.181], [5.04, 6.3, -6.18], [3.772, 3.776, -5.345], [1.28, 3.774, -5.346], [1.283, 6.298, -5.344], [3.765, 6.297, -5.337], [1.272, 1.267, -5.34], [3.766, 1.256, -5.341], [3.761, 2.517, -4.453], [3.763, 5.033, -4.451], [1.272, 7.558, -4.451], [1.271, 2.522, -4.447], [1.27, 5.036, -4.449], [3.766, 0.004, -4.449], [2.518, 0.0, -3.561], [2.518, 2.518, -3.561], [2.518, 5.036, -3.561], [0.0, 0.0, -3.561], [0.0, 2.518, -3.561], [0.0, 5.036, -3.561], [2.518, 1.259, -2.67], [2.518, 3.777, -2.67], [2.518, 6.294, -2.67], [0.0, 1.259, -2.67], [0.0, 3.777, -2.67], [5.036, 6.294, -2.67], [3.777, 6.294, -1.78], [3.777, 1.259, -1.78], [3.777, 3.777, -1.78], [1.259, 6.294, -1.78], [1.259, 1.259, -1.78], [1.259, 3.777, -1.78], [3.777, 7.553, -0.89], [3.777, 2.518, -0.89], [3.777, 5.036, -0.89], [1.259, 7.553, -0.89], [1.259, 2.518, -0.89], [1.259, 5.036, -0.89], [0.0, 5.036, 0.0], [0.0, 0.0, 0.0], [0.0, 2.518, 0.0], [2.518, 5.036, 0.0], [2.518, 0.0, 0.0], [2.518, 2.518, 0.0], [0.0, 6.294, 0.89], [0.0, 1.259, 0.89], [0.0, 3.777, 0.89], [2.518, 6.294, 0.89], [2.518, 1.259, 0.89], [2.518, 3.777, 0.89], [1.259, 3.777, 1.78], [1.259, 6.294, 1.78], [1.259, 1.259, 1.78], [3.777, 3.777, 1.78], [3.777, 6.294, 1.78], [3.777, 1.259, 1.78], [1.259, 5.036, 2.67], [1.259, 7.553, 2.67], [1.259, 2.518, 2.67], [3.777, 5.036, 2.67], [3.777, 7.553, 2.67], [3.777, 2.518, 2.67], [2.518, 2.518, 3.561], [2.518, 5.036, 3.561], [2.518, 0.0, 3.561], [5.036, 2.518, 3.561], [5.036, 5.036, 3.561], [5.036, 0.0, 3.561], [5.033, 1.259, 4.443], [-0.001, 6.294, 4.44], [-0.003, 3.778, 4.443], [2.514, 1.261, 4.455], [2.514, 6.295, 4.455], [2.521, 3.774, 4.453], [1.241, 1.261, 5.341], [3.788, 1.262, 5.34], [3.79, 6.296, 5.334], [3.79, 3.778, 5.339], [1.24, 6.295, 5.335], [1.246, 3.775, 5.334], [3.792, 0.001, 6.226], [1.242, 5.035, 6.226], [3.789, 2.518, 6.232], [1.245, 2.52, 6.23], [3.792, 5.04, 6.226], [1.245, 0.001, 6.227], [2.516, 5.037, 7.066], [2.516, 2.514, 7.069], [2.519, 0.004, 7.066], [5.036, 0.003, 7.167], [5.035, 2.514, 7.173], [5.036, 5.032, 7.173], [2.516, 3.773, 7.917], [2.518, 6.304, 7.918], [2.519, 1.258, 7.932], [0.001, 6.298, 8.093], [5.034, 3.773, 8.096], [0.003, 1.256, 8.106], [1.343, 3.774, 8.899], [3.693, 6.296, 8.9], [1.346, 6.301, 8.901], [3.691, 3.769, 8.896], [3.694, 1.251, 8.918], [1.347, 1.256, 8.922], [1.703, 5.041, 9.687], [3.338, 5.036, 9.686], [3.342, 2.512, 9.726], [1.699, 2.517, 9.727], [1.69, 7.547, 9.744], [3.345, 7.542, 9.741], [3.747, 5.018, 10.998], [1.291, 5.02, 10.998], [1.204, 7.534, 11.034], [3.824, 7.53, 11.034], [3.716, 2.541, 11.053], [1.321, 2.542, 11.054], [5.036, 6.13, 12.002], [2.519, 3.914, 12.129], [1.26, 1.249, 12.559], [3.77, 1.246, 12.558], [5.031, 3.47, 13.345], [2.512, 6.569, 13.349], [5.037, 7.327, 14.445], [2.516, 2.692, 14.469], [3.772, 5.014, 14.888], [1.258, 5.013, 14.886], [2.517, 0.357, 15.512], [5.032, 2.112, 15.516], [5.034, 4.193, 17.027], [2.514, 5.834, 17.027], [5.032, 6.886, 17.01], [2.515, 3.141, 17.012], [5.036, 2.162, 18.62], [2.513, 0.314, 18.612], [1.258, 5.015, 19.17], [3.773, 5.017, 19.166], [2.525, 2.729, 19.552], [5.029, 7.294, 19.564], [5.029, 3.53, 20.91], [2.513, 6.513, 20.908], [1.254, 1.248, 21.308], [3.774, 1.231, 21.347], [5.034, 5.927, 21.906], [2.524, 4.121, 21.84]]}, "structure_relaxed_in_r2scan": {"lattice_angstrom": [[5.035, 0.0, 0.0], [0.0, 7.553, 0.0], [-1.566, -1.222, 36.74]], "species": ["Ti", "Ti", "Si", "Si", "Ti", "Ti", "Ti", "Ti", "O", "O", "O", "O", "O", "O", "C", "C", "C", "C", "C", "C", "C", "C", "C", "C", "C", "C", "C", "C", "C", "C", "C", "C", "C", "C", "C", "C", "C", "C", "C", "C", "C", "C", "C", "C", "C", "C", "C", "C", "C", "C", "C", "C", "C", "C", "C", "C", "C", "C", "C", "C", "C", "C", "C", "C", "C", "C", "C", "C", "C", "C", "C", "C", "C", "C", "C", "C", "C", "C", "C", "C", "C", "C", "C", "C", "C", "C", "C", "C", "C", "C", "C", "C", "C", "C", "C", "C", "C", "C", "C", "C", "C", "C", "C", "C", "C", "C", "C", "C", "C", "C", "C", "C", "C", "C", "C", "C", "C", "C", "C", "C", "C", "C", "C", "C", "C", "C", "C", "C", "C", "C", "C", "C", "C", "C", "C", "C", "C", "C", "C", "C", "C", "C", "C", "C", "C", "C", "O", "O", "O", "O", "O", "O", "Ti", "Ti", "Ti", "Ti", "Si", "Si", "Si", "Si", "Ti", "Ti", "Ti", "Ti", "Si", "Si", "Ti", "Ti", "Ti", "Ti", "Ti", "Ti", "Si", "Si", "Si", "Si", "Ti", "Ti", "Ti", "Ti"], "cartesian_positions_angstrom": [[4.192, 0.573, -13.298], [1.514, 4.34, -13.324], [3.978, 3.346, -13.227], [1.688, 1.593, -13.186], [4.581, 5.471, -11.584], [2.249, 7.232, -11.366], [0.207, 2.475, -11.248], [2.696, 2.611, -11.04], [0.968, 6.209, -10.273], [3.928, 1.258, -10.22], [4.011, 3.841, -10.211], [1.376, 3.717, -10.077], [1.407, 1.211, -10.102], [3.556, 6.311, -10.091], [0.736, 6.279, -8.908], [4.254, 1.249, -8.866], [4.274, 3.787, -8.842], [4.132, 6.302, -8.829], [0.871, 1.24, -8.808], [0.875, 3.758, -8.8], [3.877, 2.51, -8.038], [1.172, 7.529, -8.038], [3.849, 7.555, -8.022], [1.182, 5.038, -8.039], [3.851, 5.032, -8.027], [1.196, 2.503, -7.982], [2.53, 2.506, -7.204], [2.515, -0.007, -7.219], [2.519, 5.033, -7.214], [5.034, -0.01, -7.045], [5.042, 2.508, -7.03], [0.001, 5.035, -7.049], [2.516, 3.772, -6.286], [2.518, 6.292, -6.288], [2.52, 1.244, -6.28], [5.04, 3.776, -6.183], [5.04, 1.247, -6.179], [5.032, 6.287, -6.189], [3.763, 3.779, -5.345], [1.275, 3.77, -5.338], [1.27, 6.294, -5.343], [3.76, 6.292, -5.346], [1.276, 1.251, -5.339], [3.767, 1.253, -5.342], [3.763, 2.515, -4.454], [3.764, 5.038, -4.453], [1.274, 7.549, -4.451], [1.27, 2.511, -4.453], [1.272, 5.031, -4.454], [3.764, -0.005, -4.455], [2.518, 0.0, -3.561], [2.518, 2.518, -3.561], [2.518, 5.036, -3.561], [0.0, 0.0, -3.561], [0.0, 2.518, -3.561], [0.0, 5.036, -3.561], [2.518, 1.259, -2.67], [2.518, 3.777, -2.67], [2.518, 6.294, -2.67], [0.0, 1.259, -2.67], [0.0, 3.777, -2.67], [5.036, 6.294, -2.67], [3.777, 6.294, -1.78], [3.777, 1.259, -1.78], [3.777, 3.777, -1.78], [1.259, 6.294, -1.78], [1.259, 1.259, -1.78], [1.259, 3.777, -1.78], [3.777, 7.553, -0.89], [3.777, 2.518, -0.89], [3.777, 5.036, -0.89], [1.259, 7.553, -0.89], [1.259, 2.518, -0.89], [1.259, 5.036, -0.89], [0.0, 5.036, 0.0], [0.0, 0.0, 0.0], [0.0, 2.518, 0.0], [2.518, 5.036, 0.0], [2.518, 0.0, 0.0], [2.518, 2.518, 0.0], [0.0, 6.294, 0.89], [0.0, 1.259, 0.89], [0.0, 3.777, 0.89], [2.518, 6.294, 0.89], [2.518, 1.259, 0.89], [2.518, 3.777, 0.89], [1.259, 3.777, 1.78], [1.259, 6.294, 1.78], [1.259, 1.259, 1.78], [3.777, 3.777, 1.78], [3.777, 6.294, 1.78], [3.777, 1.259, 1.78], [1.259, 5.036, 2.67], [1.259, 7.553, 2.67], [1.259, 2.518, 2.67], [3.777, 5.036, 2.67], [3.777, 7.553, 2.67], [3.777, 2.518, 2.67], [2.518, 2.518, 3.561], [2.518, 5.036, 3.561], [2.518, 0.0, 3.561], [5.036, 2.518, 3.561], [5.036, 5.036, 3.561], [5.036, 0.0, 3.561], [5.036, 1.259, 4.449], [-0.0, 6.294, 4.448], [-0.002, 3.777, 4.45], [2.514, 1.259, 4.456], [2.514, 6.294, 4.457], [2.518, 3.776, 4.456], [1.245, 1.258, 5.346], [3.787, 1.256, 5.339], [3.788, 6.294, 5.341], [3.787, 3.775, 5.346], [1.244, 6.292, 5.346], [1.247, 3.776, 5.344], [3.796, 0.001, 6.228], [1.243, 5.034, 6.237], [3.794, 2.511, 6.23], [1.245, 2.517, 6.235], [3.792, 5.036, 6.231], [1.247, -0.0, 6.233], [2.519, 5.036, 7.072], [2.521, 2.514, 7.073], [2.523, 0.004, 7.067], [5.037, -0.001, 7.172], [5.035, 2.511, 7.178], [5.033, 5.034, 7.177], [2.516, 3.772, 7.922], [2.518, 6.303, 7.92], [2.524, 1.256, 7.933], [0.007, 6.298, 8.093], [5.04, 3.772, 8.1], [0.009, 1.252, 8.11], [1.343, 3.774, 8.91], [3.7, 6.301, 8.898], [1.344, 6.3, 8.906], [3.696, 3.772, 8.902], [3.702, 1.253, 8.921], [1.35, 1.252, 8.926], [1.702, 5.043, 9.707], [3.342, 5.044, 9.7], [3.341, 2.513, 9.736], [1.703, 2.515, 9.739], [1.691, 7.544, 9.75], [3.356, 7.546, 9.746], [3.741, 5.035, 11.014], [1.296, 5.033, 11.018], [1.218, 7.536, 11.039], [3.82, 7.536, 11.038], [3.711, 2.541, 11.058], [1.328, 2.543, 11.06], [5.037, 6.131, 12.02], [2.52, 3.925, 12.192], [1.259, 1.25, 12.557], [3.779, 1.251, 12.557], [5.036, 3.449, 13.399], [2.519, 6.656, 13.465], [5.035, 7.322, 14.459], [2.52, 2.697, 14.509], [3.776, 5.02, 14.908], [1.262, 5.019, 14.905], [2.518, 0.39, 15.64], [5.036, 2.097, 15.578], [5.04, 4.187, 17.07], [2.512, 5.83, 17.076], [5.034, 6.872, 17.048], [2.52, 3.144, 17.059], [5.052, 2.15, 18.661], [2.524, 0.293, 18.681], [1.26, 4.997, 19.222], [3.772, 5.012, 19.208], [2.552, 2.713, 19.592], [5.036, 7.286, 19.602], [4.996, 3.521, 20.95], [2.506, 6.489, 20.969], [1.26, 1.246, 21.341], [3.78, 1.21, 21.41], [5.024, 5.92, 21.934], [2.494, 4.084, 21.873]]}}], "notes_on_the_results": {"notes": ["the search could add or remove atoms at the chemical potentials given, as if from a reservoir, and the interface energy includes what that gained; had the two crystals been their only source, with pure elements left over, the same cells would give −4.20 J/m², or less if those elements reacted in turn"]}, "run_times": ["structure search with the learned potential PET-MAD (180 atoms): 858 s on 16 vCPUs (Intel Xeon).", "r²SCAN relaxation in our DFT code (180 atoms): 259 s on 16 vCPUs (AMD EPYC).", "r²SCAN single point in our DFT code (180 atoms): 502 s on 16 vCPUs (AMD EPYC)."]}